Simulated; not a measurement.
{"material": "amorphous SiO₂/largely crystalline HfO₂ with an oxide layer of 75% Lu and 25% Nb", "family": "dipole layers between amorphous silica and largely crystalline hafnia", "design": {"dopant": "Lu", "codopant": "Nb", "share": 25}, "added_cations_1e14_per_cm2": {"Lu": 5.44, "Nb": 1.81}, "method": "Learned potentials made this structure. NEP89 quenched the two films, and PET-MAD relaxed them, and then, with every mass set to 25 u, melted the middle of the stack at 5000 K, held it at 3200 K for 4.5 ps, cooled it to 1400 K in 9 ps and then to 100 K, and relaxed it. r²SCAN at 500 eV (PAW, Γ point, dipole correction) then relaxed it for up to 12 steps, towards 0.12 eV/Å. Atoms tagged 0 stayed where the potentials put them, and those tagged 2 moved as one body. The undoped stacks' and crystalline oxides' values were calculated beforehand in the DFT code, with the same PAW files. A threshold shift is the vacuum step of a blank, which is the same stack with a layer of HfO₂, less this stack's.", "check_against_measurements": "This method missed its check: for six elements, differences between mean shifts were 0.32 V off, where 0.25 was allowed and predicting no change gives 0.44. That supports a large change's direction, and not its size. The other quantities are unchecked. No measured shift was compared for Lu. No measured shift was compared for Nb.", "limits": "There is no silicon channel, gate metal or fixed charge, and the layer was put at the interface by hand. The potentials have no explicit long-range electrostatics. PET-MAD's energies favour large dipoles more than r²SCAN's do, so it probably exaggerates differences between layers. The slab's free faces can set its gap. The melt's height is fixed by an assumed volume for each oxide, which the added thickness mostly repeats.", "note": "This is one small glass. Its step scatters from glass to glass by 0.6 to 1.2 V, depending on the layer, so only the mean of many is a prediction. A state's shares are as the DFT code divides it among the atoms, and another division would give other shares.", "zero_of_the_shifts": "The blank only adds HfO₂ to HfO₂, which should shift nothing, yet its vacuum step lies 0.26 ± 0.05 V from that of the stack with no layer, for an unknown cause. So the zero of these shifts is unsure by about that much, and those from the blank were mostly more negative than the measured ones. This layer's mean shift is negative from the blank and positive from the stack with no layer, so the calculation doesn't show which way it moves a threshold.", "threshold_shift_of_all_cells_V": {"mean": -0.088, "standard_error": 0.078, "cells": 126, "mean_from_the_stack_with_no_layer": 0.186}, "r2SCAN": {"vacuum_step_hafnia_less_silica_eV": -0.353, "slab_gap_eV": 2.826, "highest_filled_state_shares": {"O": 0.94, "Si": 0.0, "Hf": 0.06, "Nb": 0.0, "Lu": 0.0}, "lowest_empty_state_shares": {"O": 0.35, "Si": 0.02, "Hf": 0.01, "Nb": 0.6, "Lu": 0.01}, "threshold_shift_V": -1.291, "largest_force_left_eV_per_angstrom": 0.114, "dopants": {"Lu": {"effective_coordination_number": 4.5, "oxygen_bond_angstrom": 2.155, "share_of_its_oxygens_on_Si": 0.43, "share_of_its_oxygens_on_Hf": 0.33}, "Nb": {"effective_coordination_number": 3.8, "oxygen_bond_angstrom": 1.848, "share_of_its_oxygens_on_Si": 0.25, "share_of_its_oxygens_on_Hf": 0.25}}, "Si_O_Si_bridges": 43, "oxygens_on_one_Si": 10, "O_O_bonds": 0}, "structure_from_the_learned_potentials": {"cell_angstrom": [10.5, 10.5, 29.0], "elements": "O Si Si O O Si Si O O Si O O Si O O O O O Si O O O O O O O O O Si O O Si O O O Si Si O O O Si O O O Si O O Si O O Si Si Si O Si O O O O Si O O Si Si Si O Si Si O O O O O O Hf O Hf Hf O O O O Hf Hf O Hf O O O O O O Hf Hf O O Hf Hf O O Hf O O Hf Hf O O O O Hf Hf O O Hf O O Hf O O O O O Hf O O Hf O Hf O Hf O O O O Hf O O O Hf O O O O Hf O O O Nb O O O O Lu Lu O O Lu O O Lu O O Lu Lu Nb O", "tags": "0111010000010110100011110101010100000000111101111010001110010101110110011122112221212211122212112211221222211112112111221212121112222212112211211111111111111111111111", "positions_angstrom": [[0.079, 10.281, 7.522], [7.561, 2.956, 11.629], [7.38, 5.598, 10.603], [1.115, 3.719, 9.716], [1.404, 2.57, 7.318], [6.609, 3.237, 8.972], [5.028, 10.358, 6.886], [2.867, 2.865, 5.208], [10.083, 4.404, 7.542], [9.795, 4.608, 5.93], [2.537, 8.238, 8.291], [7.625, 2.5, 10.045], [1.362, 2.436, 5.697], [5.342, 7.556, 14.29], [4.051, 1.278, 11.763], [9.0, 10.304, 5.363], [8.091, 7.029, 10.44], [5.268, 10.115, 8.466], [1.043, 3.939, 8.118], [8.203, 4.44, 5.579], [8.635, 9.133, 8.978], [5.273, 7.604, 9.481], [0.962, 2.824, 12.172], [0.779, 9.209, 9.956], [4.459, 1.349, 6.583], [0.58, 0.124, 12.285], [0.972, 0.906, 5.306], [3.854, 9.369, 10.62], [0.024, 10.211, 5.885], [1.449, 5.242, 11.998], [4.045, 9.175, 6.354], [4.61, 2.613, 11.134], [6.815, 3.069, 7.362], [0.403, 8.743, 5.364], [2.076, 5.134, 7.723], [9.358, 0.05, 8.574], [3.682, 5.298, 7.945], [0.218, 3.483, 5.17], [10.279, 6.094, 5.481], [7.656, 1.917, 5.244], [4.67, 6.473, 10.438], [5.327, 3.711, 15.051], [8.126, 4.529, 11.564], [3.348, 3.657, 11.262], [0.621, 7.326, 6.104], [4.063, 5.344, 9.488], [5.933, 3.201, 12.002], [5.187, 9.217, 9.812], [6.593, 9.371, 10.66], [2.228, 7.192, 5.893], [1.912, 6.748, 11.595], [4.264, 2.882, 6.054], [7.805, 0.562, 6.108], [8.265, 0.832, 7.653], [10.36, 10.104, 10.976], [5.169, 2.706, 9.574], [6.902, 4.854, 9.244], [6.435, 10.212, 6.104], [4.238, 3.925, 7.312], [3.746, 4.087, 15.057], [4.31, 6.599, 7.192], [1.276, 6.8, 10.094], [3.308, 7.849, 6.902], [1.754, 3.865, 11.19], [1.11, 7.945, 8.961], [9.834, 0.768, 9.938], [7.058, 3.302, 5.792], [8.021, 8.662, 10.408], [5.933, 5.948, 11.386], [5.545, 3.432, 5.175], [0.199, 7.421, 7.688], [8.269, 2.026, 12.709], [2.1, 5.168, 18.777], [6.941, 8.369, 16.616], [4.255, 3.785, 22.304], [0.373, 3.787, 23.779], [5.698, 8.947, 19.678], [3.277, 7.112, 18.204], [5.671, 5.54, 21.821], [3.141, 5.534, 22.016], [2.815, 0.283, 23.827], [9.859, 9.182, 17.978], [6.919, 2.034, 23.405], [0.412, 5.717, 19.635], [8.392, 5.535, 22.017], [6.92, 9.033, 23.405], [9.087, 7.118, 16.238], [10.003, 2.015, 18.124], [10.135, 3.759, 20.083], [8.064, 7.283, 23.828], [5.624, 3.788, 23.776], [5.668, 2.037, 21.819], [3.549, 3.798, 18.297], [1.67, 9.032, 23.406], [9.512, 5.516, 18.175], [7.292, 4.298, 19.709], [1.67, 5.533, 23.407], [4.256, 7.285, 22.306], [7.737, 5.535, 14.211], [2.378, 2.319, 18.979], [1.67, 2.034, 23.405], [0.374, 0.287, 23.778], [4.504, 2.019, 17.406], [9.507, 3.784, 22.305], [9.506, 7.286, 22.305], [0.373, 7.289, 23.781], [0.419, 2.038, 21.821], [7.969, 3.909, 16.591], [9.709, 0.323, 20.136], [8.422, 7.695, 18.02], [5.774, 5.505, 19.774], [3.142, 9.034, 22.017], [1.611, 7.536, 19.321], [9.0, 5.323, 15.606], [8.065, 0.283, 23.827], [2.711, 7.34, 16.398], [8.668, 0.442, 17.914], [4.678, 5.576, 18.03], [2.814, 7.281, 23.829], [3.141, 2.036, 22.016], [6.875, 7.13, 19.184], [8.391, 9.035, 22.016], [3.423, 0.5, 18.513], [2.816, 3.784, 23.83], [9.644, 7.373, 20.094], [9.505, 0.285, 22.303], [3.355, 9.686, 14.04], [8.602, 3.606, 18.515], [4.629, 0.136, 20.149], [4.255, 0.285, 22.304], [5.623, 0.289, 23.777], [0.421, 5.539, 21.822], [8.392, 2.036, 22.015], [5.623, 7.288, 23.78], [0.395, 9.069, 19.72], [0.42, 9.038, 21.821], [7.367, 1.932, 18.253], [4.271, 8.961, 18.226], [6.92, 5.533, 23.406], [5.67, 9.038, 21.822], [4.484, 7.246, 20.192], [4.419, 3.964, 20.131], [8.066, 3.783, 23.829], [0.63, 1.838, 19.769], [0.278, 1.61, 14.704], [8.278, 0.76, 15.957], [2.919, 2.775, 14.323], [6.345, 9.033, 15.059], [1.756, 0.034, 19.654], [3.646, 5.39, 14.112], [9.063, 9.261, 11.512], [0.175, 4.537, 14.737], [2.746, 10.149, 12.12], [5.82, 5.479, 13.61], [7.415, 9.605, 18.814], [3.564, 6.776, 11.547], [3.113, 7.561, 14.426], [2.503, 0.098, 16.848], [2.916, 4.151, 16.394], [9.061, 0.491, 13.89], [1.664, 7.859, 12.704], [7.731, 9.343, 13.946], [6.491, 2.194, 16.33], [3.546, 0.809, 15.328], [1.018, 3.07, 14.039], [5.61, 0.29, 15.424]]}, "structure_after_r2SCAN": {"cell_angstrom": [10.5, 10.5, 29.0], "elements": "O Si Si O O Si Si O O Si O O Si O O O O O Si O O O O O O O O O Si O O Si O O O Si Si O O O Si O O O Si O O Si O O Si Si Si O Si O O O O Si O O Si Si Si O Si Si O O O O O O Hf O Hf Hf O O O O Hf Hf O Hf O O O O O O Hf Hf O O Hf Hf O O Hf O O Hf Hf O O O O Hf Hf O O Hf O O Hf O O O O O Hf O O Hf O Hf O Hf O O O O Hf O O O Hf O O O O Hf O O O Nb O O O O Lu Lu O O Lu O O Lu O O Lu Lu Nb O", "tags": "0111010000010110100011110101010100000000111101111010001110010101110110011122112221212211122212112211221222211112112111221212121112222212112211211111111111111111111111", "positions_angstrom": [[0.079, 10.281, 7.522], [7.596, 2.953, 11.605], [7.377, 5.571, 10.567], [1.116, 3.72, 9.714], [1.404, 2.57, 7.318], [6.617, 3.201, 8.971], [5.028, 10.358, 6.886], [2.867, 2.865, 5.208], [10.083, 4.404, 7.542], [9.795, 4.608, 5.93], [2.537, 8.238, 8.291], [7.668, 2.488, 10.02], [1.362, 2.436, 5.697], [5.451, 7.869, 14.292], [4.033, 1.312, 11.795], [9.0, 10.304, 5.363], [8.089, 6.978, 10.31], [5.268, 10.115, 8.466], [1.043, 3.939, 8.118], [8.203, 4.44, 5.579], [8.644, 9.113, 8.912], [5.264, 7.611, 9.452], [1.067, 2.818, 12.175], [0.816, 9.225, 9.97], [4.459, 1.349, 6.583], [0.494, 0.11, 12.312], [0.972, 0.906, 5.306], [3.898, 9.396, 10.647], [0.024, 10.211, 5.885], [1.523, 5.233, 12.013], [4.045, 9.175, 6.354], [4.64, 2.604, 11.119], [6.815, 3.069, 7.362], [0.403, 8.743, 5.364], [2.076, 5.134, 7.723], [9.358, 0.05, 8.574], [3.682, 5.298, 7.945], [0.218, 3.483, 5.17], [10.279, 6.094, 5.481], [7.656, 1.917, 5.244], [4.685, 6.48, 10.423], [5.518, 4.019, 14.989], [8.135, 4.534, 11.544], [3.399, 3.67, 11.186], [0.621, 7.326, 6.104], [4.082, 5.346, 9.478], [5.976, 3.137, 11.956], [5.204, 9.214, 9.809], [6.628, 9.34, 10.62], [2.228, 7.192, 5.893], [1.947, 6.764, 11.615], [4.264, 2.882, 6.054], [7.805, 0.562, 6.108], [8.265, 0.832, 7.653], [10.317, 10.045, 10.994], [5.186, 2.64, 9.551], [6.87, 4.818, 9.231], [6.435, 10.212, 6.104], [4.238, 3.925, 7.312], [3.922, 4.363, 15.032], [4.31, 6.599, 7.192], [1.282, 6.803, 10.117], [3.308, 7.849, 6.902], [1.807, 3.861, 11.165], [1.115, 7.941, 8.975], [9.8, 0.724, 9.964], [7.058, 3.302, 5.792], [8.034, 8.603, 10.327], [5.956, 5.971, 11.371], [5.545, 3.432, 5.175], [0.199, 7.421, 7.688], [8.358, 2.087, 12.694], [2.444, 5.599, 18.761], [7.118, 8.603, 16.634], [4.608, 4.228, 22.263], [0.726, 4.231, 23.737], [6.013, 9.373, 19.636], [3.598, 7.514, 18.211], [6.023, 5.983, 21.78], [3.493, 5.978, 21.975], [3.167, 0.727, 23.786], [10.173, 9.584, 17.935], [7.271, 2.477, 23.363], [0.738, 6.143, 19.592], [8.745, 5.978, 21.975], [7.272, 9.476, 23.364], [9.353, 7.515, 16.176], [10.338, 2.452, 18.072], [10.453, 4.192, 20.04], [8.417, 7.726, 23.787], [5.976, 4.231, 23.735], [6.02, 2.481, 21.778], [3.889, 4.207, 18.292], [2.022, 9.475, 23.365], [9.848, 5.933, 18.118], [7.641, 4.736, 19.657], [2.022, 5.977, 23.366], [4.609, 7.728, 22.264], [7.923, 5.957, 14.14], [2.718, 2.743, 18.977], [2.022, 2.477, 23.363], [0.726, 0.731, 23.737], [4.87, 2.444, 17.45], [9.859, 4.228, 22.263], [9.858, 7.729, 22.264], [0.725, 7.732, 23.739], [0.771, 2.482, 21.78], [8.184, 4.339, 16.545], [10.031, 0.756, 20.079], [8.743, 8.098, 17.987], [6.122, 5.936, 19.737], [3.494, 9.477, 21.975], [1.936, 7.959, 19.306], [9.201, 5.728, 15.523], [8.417, 0.726, 23.786], [2.941, 7.691, 16.423], [8.998, 0.863, 17.924], [5.015, 5.986, 17.985], [3.167, 7.725, 23.788], [3.494, 2.48, 21.974], [7.226, 7.566, 19.209], [8.744, 9.478, 21.975], [3.755, 0.921, 18.454], [3.168, 4.227, 23.789], [9.974, 7.801, 20.048], [9.858, 0.729, 22.262], [3.331, 9.896, 13.981], [8.931, 4.038, 18.453], [4.954, 0.561, 20.095], [4.607, 0.728, 22.262], [5.975, 0.732, 23.736], [0.773, 5.982, 21.781], [8.744, 2.479, 21.973], [5.975, 7.731, 23.739], [0.722, 9.494, 19.676], [0.772, 9.481, 21.779], [7.706, 2.355, 18.226], [4.595, 9.377, 18.176], [7.272, 5.977, 23.365], [6.022, 9.481, 21.78], [4.809, 7.677, 20.142], [4.761, 4.405, 20.105], [8.418, 4.227, 23.788], [0.959, 2.277, 19.725], [0.503, 1.857, 14.704], [8.508, 1.092, 15.968], [3.093, 3.083, 14.277], [6.526, 9.281, 15.089], [2.068, 0.459, 19.566], [3.785, 5.672, 14.096], [9.081, 9.107, 11.453], [0.308, 4.791, 14.674], [2.684, 10.214, 12.06], [5.976, 5.835, 13.648], [7.716, 10.011, 18.719], [3.587, 6.807, 11.522], [3.207, 7.795, 14.436], [2.825, 0.532, 16.784], [3.153, 4.445, 16.399], [9.27, 0.686, 13.949], [1.697, 7.895, 12.705], [7.953, 9.533, 14.015], [6.745, 2.538, 16.336], [3.754, 1.06, 15.131], [1.182, 3.327, 14.005], [5.802, 0.557, 15.378]]}, "run_times": ["melt and quench of 2 cells with the learned potential PET-MAD, 64 runs (166 atoms): 3,004 to 6,030 s each on 4 vCPUs (AMD EPYC).", "r²SCAN relaxation, 127 runs (166 atoms): 113 to 1,209 s each on 16 vCPUs (AMD EPYC, Intel Xeon).", "HSE06 single point, 4 runs (166 atoms): 428 to 587 s each on 16 vCPUs (AMD EPYC)."]}